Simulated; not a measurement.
{"formula": "Ti2Ru3Al", "space_group": "P4/mmm", "property": "orbital make-up of the electronic states", "method": {"name": "r²SCAN, with Löwdin's projections of the states", "program": "our DFT code", "known_error": "In our tests on 61 crystals, our DFT code and VASP agreed within 0.05 eV on a centre and 1 point on a share nine times in ten, but another choice of orbitals often changes a share by 10 to 60% of itself, and typically moves a centre by 0.1 eV, or by 0.3 for an early metal's d and 0.7 for a metal's p."}, "notes": ["Our DFT code projects the states on free atoms' orbitals, made orthogonal by Löwdin's method, and our own script averages over energy, so counts and shares are approximate.", "A shell's centre is the mean energy of the middle 80% of its filled states, over all its element's atoms, and its marks are the means around their 10% and 90% points. Its count includes its share of the bonds, so a formally empty shell has one too.", "Energies are from the Fermi level, and states are counted down to −12 eV, or −17 for Ti 3d and Al 3p. A shell may have gaps between its marks, so its centre is a mean and needn't be a level. Weight in a distant band can pull a mark far out, and the centre too.", "Densities of states are of both spins, and are converged to about 5%, except beside narrow peaks and in dips. Those at the Fermi level are averaged over about 0.1 eV, so beside a steep edge they take in its tail.", "The rest of the states lies in shells that aren't named, such as most elements' outer s, or in no orbital, as between the atoms. Most metals' empty p shells aren't projected on, so their neighbours' counts and shares take in part of that weight."], "values": {"filled_shells": {"Ti 3d": {"electrons_per_atom": 2.7, "centre_eV": -2.29, "lower_mark_eV": -4.1, "upper_mark_eV": -0.6}, "Ru 4d": {"electrons_per_atom": 7.5, "centre_eV": -2.38, "lower_mark_eV": -4.2, "upper_mark_eV": -0.8}, "Al 3p": {"electrons_per_atom": 2.1, "centre_eV": -3.5, "lower_mark_eV": -6.5, "upper_mark_eV": -0.8}}, "states_at_the_fermi_level_per_eV_per_atom": 0.42, "mean_states_per_eV_per_atom_in_ranges_from_the_fermi_level": {"−1.5 to 0 eV": 1.03, "−0.3 to 0 eV": 0.51, "0 to 0.3 eV": 0.28, "0 to 1.5 eV": 0.28}, "shares_at_the_fermi_level_percent": {"Ru 4d": 35, "Ti 3d": 33, "Al 3p": 10, "the rest": 22}, "states_at_the_fermi_level_per_eV_per_atom_of_its_element": {"Ti 3d": 0.41, "Ru 4d": 0.29, "Al 3p": 0.25}}, "structure": {"cell": {"a": 3.048, "c": 9.062}, "sites": [["Ti", "2g", 0, 0, 0.1721], ["Ru", "1c", 0.5, 0.5, 0], ["Ru", "2h", 0.5, 0.5, 0.335], ["Al", "1b", 0, 0, 0.5]], "relaxed_in": "r²SCAN", "starting_structure": "a calculated one from the Alexandria database"}, "ground_state": {"method": "r²SCAN", "program": "our DFT code", "energy_above_hull_meV_per_atom": 11, "magnetic_order": "none"}, "notes_on_the_results": {"notes": ["Within 1.5 eV of the Fermi level the density of states, per eV and atom and averaged over about 0.1 eV, is highest (1.44) at −0.95 eV. Within 1.5 eV of the Fermi level it is lowest (0.10) at +0.65 eV."]}, "run_times": {"this_property": ["Our DFT code, r²SCAN single point with density of states (6 atoms, 576 k-points, 3,528-point k-mesh for the density of states): 26 s on 4 vCPUs (AMD EPYC)."]}}